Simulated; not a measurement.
{"formula": "PdSn3", "space_group": "Cmce", "property": "optical response and colour of a metal", "method": {"name": "r²SCAN", "program": "dft", "known_error": "In our tests on 21 metals, its reflectance near 633 nm missed the measured one by 4 percentage points in the median, but by 19 to 28 in copper, TiN and AuAl₂, and in an earlier test by 38 in VN."}, "notes": ["The spectrum is that of independent particles, without local fields or spin–orbit coupling. The free electrons' damping isn't calculated, but taken as 0.1 eV. The transitions between bands are smeared by 0.1 eV, and their lifetimes, which would smooth peaks and dips, are left out.", "A reflectance is a flat surface's at normal incidence, and the colour is that of its mirror reflection in daylight. They and ε are means over polarisations. The film is free-standing and has that mean ε, and the sunlight is AM1.5G. The sphere is far smaller than the wavelength, and a value for a range is a mean over photon energy.", "The lowest plasmon is taken as the first energy at which ε₁ rises through zero with an ε₂ under 2, or under 5 if that zero is sharp. The strongest peak of energy loss can lie far higher. Over 8 eV ε₁ often grazes zero, so the plasmon can be many eV wide, and another zero could have counted. Its energy hasn't been tested against measurement.", "The remaining notes are on the crystal's structure and ground state.", "r²SCAN puts grey tin, the reference for Sn, about 0.1 eV per atom too far below white tin, the metal (against the real difference in Mehl et al., arXiv:2010.07168). So a metal's formation energy can be about 0.1 eV too high for each Sn atom, as our fit to measured intermetallics also finds, with a wide scatter. That changes its energy above the hull only where elemental Sn is a competing phase."], "values": {"unscreened_plasma_energy_of_free_electrons_eV": 4.46, "least_unscreened_plasma_energy_over_polarisations_eV": 4.32, "polarisation_of_plasmon_and_onset": "none, as they are those of the mean ε", "lowest_plasmon_eV": 14.13, "interband_onset_eV": null, "reflectance_percent": {"450 nm": 70, "550 nm": 70, "633 nm": 70, "650 nm": 70}, "permittivity_at_633_nm": {"ε1": -14, "ε2": 35}, "interband_ε2": {"0.5 eV": 111, "0.75 eV": 79, "1 eV": 62, "1.25 eV": 52, "1.5 eV": 45, "2 eV": 34, "3 eV": 15, "5 eV": 5.5}, "plasmonic_quality_−ε1/ε2_at_633_nm": 0.41, "colour_CIELAB": {"L*": 87, "a*": -1, "b*": 0, "C*": 1}, "sunlight_absorbed_by_an_opaque_piece_percent": 29, "daylight_through_a_10_nm_film_percent": 12, "width_of_hyperbolic_range_eV": 0.0, "absorption_of_a_small_sphere_in_water_um2_per_um3": {"400 to 700 nm": 9.7, "700 to 1350 nm": 2.9}, "mean_interband_ε2_from_800_to_2500_nm": 66}, "structure": {"cell": {"a": 17.364, "b": 6.498, "c": 6.511}, "sites": [["Pd", "8d", 0.0851, 0, 0], ["Sn", "8f", 0, 0.1609, 0.3389], ["Sn", "16g", 0.1681, 0.1699, 0.6715]], "relaxed_in": "r²SCAN", "starting_structure": "a measured one from the Crystallography Open Database"}, "ground_state": {"method": "r²SCAN", "program": "dft", "energy_above_hull_meV_per_atom": 50, "magnetic_order": "none"}, "notes_on_the_results": {"notes": ["The free electrons' plasma energy is 4.46 eV (4.5 along a, 4.5 along b and 4.3 along c). With the transitions between bands, the lowest plasmon lies at 14.13 eV, where the mean ε₁ rises through zero and ε₂, with the free electrons' part, is 0.53.", "The mean ε₂ of the transitions between bands is already over 1 at 0.3 eV, the lowest energy that is looked at, so no onset is given. A clear window, in which it stays under 1 just above the plasmon, is looked for only where the plasmon lies under 5 eV.", "At 633 nm, depending on the polarisation, it reflects 71% along a, 68% along b and 71% along c, a contrast of 2 points by the unrounded values.", "The absorption of a small sphere of it in water has no strong, clear peak between 0.5 and 5 eV, but rises to 83 μm² per μm³ by 5 eV. The sphere's plasmon needs ε₁ near −3.5 and a small ε₂."]}, "run_times": {"this_property": ["r²SCAN single point with independent-particle optics (16 atoms, 200 k-points, 123 empty bands): 64 min on 16 vCPUs (AMD EPYC)."]}}